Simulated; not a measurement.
{"formula": "Tl2TbYS4", "space_group": "P2/m", "property": "band gap", "method": {"name": "HSE06, without phonons or spin–orbit coupling, but for the values that name the coupling", "program": "our DFT code", "known_error": "In our tests on six semiconductors with 4f electrons in the core, HSE06's gap was narrower than the measured one, mostly an edge of absorption, by 0.35 eV on average and by up to 0.6."}, "notes": ["Real 4f levels can lie within the gap, and absorb light below it.", "Coordinates of k are in the reciprocal axes of the conventional cell.", "The remaining notes are on the crystal's structure and ground state.", "Tb is calculated as trivalent, with its 4f electrons held in the core, so their moment and levels are left out. Its PAW file is pslibrary's, regenerated with an added f projector that was set by agreement with VASP.", "The ground state's values with spin–orbit coupling are our DFT code's without it, plus the changes that VASP finds in r²SCAN, since our DFT code can't add it with our PAW files that hold 4f electrons in the core."], "caution": "The crystal's structure or ground state is in some doubt; see the notes after the results.", "values": {"band_gap_eV": 2.06, "gap_type": "indirect", "valence_top_at": "zone-boundary point k = (0, 0, 0.5)", "conduction_bottom_at": "zone-boundary point k = (0.5, 0.5, −0.5)", "least_direct_gap_eV": 2.36, "least_direct_gap_at": "zone-boundary point k = (0, 0, 0.5)", "band_gap_with_spin_orbit_eV": 1.94, "least_direct_gap_with_spin_orbit_eV": 2.34}, "structure": {"cell": {"a": 6.928, "b": 4, "c": 7.805, "beta": 107.21}, "sites": [["Tl", "1a", 0, 0, 0], ["Tl", "1e", 0.5, 0.5, 0], ["Tb", "1f", 0, 0.5, 0.5], ["Y", "1g", 0.5, 0, 0.5], ["S", "2m", 0.2343, 0, 0.7008], ["S", "2n", 0.2672, 0.5, 0.2996]], "relaxed_in": "r²SCAN+rVV10", "starting_structure": "a calculated one from the Alexandria database"}, "ground_state": {"method": "r²SCAN+rVV10", "program": "our DFT code", "energy_above_hull_meV_per_atom": 0, "band_gap_eV": 1.73, "band_gap_with_spin_orbit_eV": 1.62, "magnetic_order_without_4f_moments": "none"}, "notes_on_the_results": {"notes": ["The gap with spin–orbit coupling is HSE06's, less the 0.12 eV that the coupling takes from the gap in VASP's r²SCAN on this structure. That is only an estimate, and may be too wide, since VASP's band edges weren't searched for. The least direct gap with it is estimated in the same way. The coupling can't be added in our DFT code, since our PAW files with 4f electrons in the core are only scalar-relativistic.", "The remaining notes are on the crystal's structure and ground state.", "The ground state's band edges weren't searched for again with spin–orbit coupling, so its gap with that may be too wide."]}, "run_times": {"this_property": ["Our DFT code, HSE06 single point with band energies (8 atoms, 50 k-points, bands at 2 k-points): 68 s on 16 vCPUs (Intel Xeon)."]}}